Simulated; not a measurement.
{"formula": "Ca4NBr5", "space_group": "C2/m", "property": "band gap", "method": {"name": "HSE06, without phonons or spin–orbit coupling, but for the values that name the coupling", "program": "dft", "known_error": "In our tests on 150 semiconductors to which it gave 1 to 4 eV, HSE06 missed the measured gap by 0.3 eV on average, and was up to about 1 eV too narrow in ionic ones."}, "notes": ["Coordinates of k are in the reciprocal axes of the conventional cell."], "structure": {"cell": {"a": 17.414, "b": 3.935, "c": 7.899, "beta": 103.95}, "sites": [["Ca", "4i", 0.1446, 0, 0.0797], ["Ca", "4i", 0.5005, 0, 0.2141], ["N", "2a", 0, 0, 0], ["Br", "2c", 0, 0, 0.5], ["Br", "4i", 0.3299, 0, 0.1686], ["Br", "4i", 0.3321, 0, 0.6571]], "relaxed_in": "r²SCAN+rVV10", "starting_structure": "a calculated one from the Alexandria database"}, "values": {"band_gap_eV": 3.79, "gap_type": "indirect", "valence_top_at": "Γ", "conduction_bottom_at": "zone-boundary point k = (0.5, 0.5, 0)", "least_direct_gap_eV": 3.82, "least_direct_gap_at": "zone-boundary point k = (1, 0, 0)", "band_gap_with_spin_orbit_eV": 3.78}, "ground_state": {"method": "r²SCAN+rVV10", "program": "dft", "energy_above_hull_meV_per_atom": 37, "band_gap_eV": 3.04, "magnetic_order": "none"}, "notes_on_the_results": {"notes": ["The gap with spin–orbit coupling is HSE06's, less the 0.01 eV that the coupling takes from the gap in r²SCAN on this structure."]}, "run_times": {"this_property": ["HSE06 single point with band energies (10 atoms, 30 k-points, bands at 4 k-points): 23 s on 16 vCPUs (Intel Xeon).", "r²SCAN single point, 2 runs (10 atoms): 8 s (36 k-points) and 24 s (160 k-points) on 4 vCPUs (Intel Xeon).", "r²SCAN single point with band energies (10 atoms, 36 k-points, bands at 88 k-points): 4 s on 16 vCPUs (Intel Xeon).", "r²SCAN single point with band energies (10 atoms, 36 k-points, bands at 12 k-points): 15 s on 4 vCPUs (Intel Xeon).", "r²SCAN+SOC single point with band energies (10 atoms, 36 k-points, with a search for the band edges over many further k-points): 13 s on 16 vCPUs (Intel Xeon).", "Together these used 14 vCPU-minutes.", "Of these, the runs added for a study of the band edges with spin–orbit coupling (methods run: r²SCAN, r²SCAN+SOC) used 7.7 vCPU-minutes.", "A calculation may also rest on runs that weren't added for it."]}}